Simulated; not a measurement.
{"formula": "La2MgAg4Al3", "space_group": "P-4m2", "property": "orbital make-up of the electronic states", "method": {"name": "r²SCAN, with Löwdin's projections of the states", "program": "our DFT code", "known_error": "In our tests on 61 crystals, our DFT code and VASP agreed within 0.05 eV on a centre and 1 point on a share nine times in ten, but another choice of orbitals often changes a share by 10 to 60% of itself, and typically moves a centre by 0.1 eV, or by 0.3 for an early metal's d and 0.7 for a metal's p."}, "notes": ["Our DFT code projects the states on free atoms' orbitals, made orthogonal by Löwdin's method, and our own script averages over energy, so counts and shares are approximate.", "A shell's centre is the mean energy of the middle 80% of its filled states, over all its element's atoms, and its marks are the means around their 10% and 90% points. Its count includes its share of the bonds, so a formally empty shell has one too.", "Energies are from the Fermi level, and states are counted down to −12 eV, or −17 for La 5d and Al 3p. A shell may have gaps between its marks, so its centre is a mean and needn't be a level. Weight in a distant band can pull a mark far out, and the centre too.", "Densities of states are of both spins, and are converged to about 5%, except beside narrow peaks and in dips. Those at the Fermi level are averaged over about 0.1 eV, so beside a steep edge they take in its tail.", "The rest of the states lies in shells that aren't named, such as most elements' outer s, or in no orbital, as between the atoms. Most metals' empty p shells aren't projected on, so their neighbours' counts and shares take in part of that weight.", "The d shell of La is wide enough to take in part of the neighbours' states, so its weight in the filled states and at the Fermi level can be too high.", "The f shell of La is empty in the free atom, so its count is mixed in from other states, and its weight in the filled states and at the Fermi level depends much on the projection."], "caution": "The crystal's structure or ground state is in some doubt; see the notes after the results.", "values": {"filled_shells": {"La 5d": {"electrons_per_atom": 2.2, "centre_eV": -1.82, "lower_mark_eV": -5.7, "upper_mark_eV": -0.2}, "La 4f": {"electrons_per_atom": 0.1, "centre_eV": -1.5, "lower_mark_eV": -5.3, "upper_mark_eV": -0.2}, "Ag 4d": {"electrons_per_atom": 9.7, "centre_eV": -5.38, "lower_mark_eV": -6.0, "upper_mark_eV": -4.6}, "Al 3p": {"electrons_per_atom": 2.6, "centre_eV": -2.09, "lower_mark_eV": -5.6, "upper_mark_eV": -0.3}}, "states_at_the_fermi_level_per_eV_per_atom": 0.65, "mean_states_per_eV_per_atom_in_ranges_from_the_fermi_level": {"−1.5 to 0 eV": 0.56, "−0.3 to 0 eV": 0.71, "0 to 0.3 eV": 0.61, "0 to 1.5 eV": 0.43}, "shares_at_the_fermi_level_percent": {"La 5d": 43, "Al 3p": 34, "Ag 4d": 5, "La 4f": 3, "the rest": 16}, "states_at_the_fermi_level_per_eV_per_atom_of_its_element": {"La 5d": 1.39, "La 4f": 0.091, "Ag 4d": 0.078, "Al 3p": 0.73}}, "structure": {"cell": {"a": 4.554, "c": 10.593}, "sites": [["La", "2g", 0, 0.5, 0.2599], ["Mg", "1a", 0, 0, 0], ["Ag", "1c", 0.5, 0.5, 0.5], ["Ag", "1d", 0, 0, 0.5], ["Ag", "2g", 0, 0.5, 0.8675], ["Al", "1b", 0.5, 0.5, 0], ["Al", "2g", 0, 0.5, 0.628]], "relaxed_in": "r²SCAN", "starting_structure": "a calculated one from the Alexandria database"}, "ground_state": {"method": "r²SCAN", "program": "our DFT code", "energy_above_hull_meV_per_atom": 42, "magnetic_order": "ferromagnetic", "kind_of_order_is_decided_in_this_method": false}, "notes_on_the_results": {"notes": ["Within 1.5 eV of the Fermi level the density of states, per eV and atom and averaged over about 0.1 eV, is highest (0.81) at −0.25 eV. It stays above half of that from −1.23 to +0.88 eV. Within 1.5 eV of the Fermi level it is lowest (0.27) at +1.35 eV.", "The remaining notes are on the crystal's structure and ground state.", "DFT often gives a metal weak moments that the real one lacks, so this one's may not be real."]}, "run_times": {"this_property": ["Our DFT code, r²SCAN single point with density of states (10 atoms, 256 k-points, 1,575-point k-mesh for the density of states, spin-polarised): 86 s on 16 vCPUs (AMD EPYC)."]}}